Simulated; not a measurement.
{"formula": "BaMo2(PO4)3", "space_group": "R-3c", "property": "relaxed structure and formation energy", "method": {"name": "r²SCAN", "program": "dft", "known_error": "On oxides and halides in our tests, it missed measured formation enthalpies by 0.07 eV per atom and volumes by 1% on average. Its competing phases and elements may have used any of our builds. Put on one zero, their energies agreed within 0.13 meV per atom in nine of ten, but about one magnetic run in fifty ended in another state."}, "notes": ["A learned potential took the relaxation's first steps, and DFT finished it. No distortion of lower symmetry was looked for, except any that an order of spins or orbitals brings, so the crystal may be unstable against one.", "The hull is built from a list of measured and predicted phases of these elements, in the same method. Most of those were relaxed by a learned potential and then loosely by DFT, which in a few left the potential's cell as it was.", "In our tests the cohesive energies of 22 transition metals missed by 0.4 eV per atom on average, and a compound carries its elements' errors in proportion.", "The states at the Fermi level are averaged over about 0.1 eV.", "A label such as O1 counts that element's sites, in the structure's order.", "The formation energy is relative to bcc Ba, bcc Mo, black P (measured enthalpies usually start from red P or else from white P, which lies higher) and O₂ molecules.", "Our list of phases has no other structure of this formula, so none was compared.", "Without a U, r²SCAN can turn an insulating oxide or halide with moments into a metal.", "r²SCAN can give a metal moments that are too large, or that the real one lacks, and can choose the wrong order."], "caution": "Some of these results are doubtful; see the notes after them.", "values": {"formation_energy_eV_per_atom": -2.438, "energy_above_hull_meV_per_atom": 11, "cohesive_energy_eV_per_atom": 5.63, "band_gap_eV": 0.0, "states_at_fermi_level_per_eV_per_atom": 0.31, "unenhanced_sommerfeld_coefficient_mJ_per_K2_per_mol_of_atoms": 0.74, "density_g_per_cm3": 3.99, "volume_Å3_per_atom": 14.2, "magnetic_order": "ferromagnetic", "kind_of_order_is_decided_in_this_method": false, "net_moment_μB_per_formula_unit": 5.0, "dimensions_of_bonding": 3, "is_polar": false, "nearest_neighbours_Å": {"P–O": 1.53, "Mo–O": 2.03, "Ba–O": 2.76}, "neighbours": {"Ba": "12 O (6 at 2.76 and 6 at 3.48 Å)", "Mo": "6 O (3 at 2.03 and 3 at 2.07 Å) [MoO₆ octahedron, angles 83 to 95°]", "P": "4 O (2 at 1.53 and 2 at 1.54 Å)", "O1": "1 P at 1.54 Å, 1 Mo at 2.07 Å (P–O–Mo 150°) and 1 Ba at 2.76 Å", "O2": "1 P at 1.53 Å, 1 Mo at 2.03 Å (P–O–Mo 147°) and 1 Ba at 3.48 Å"}, "shortest_distances_of_other_pairs_Å": {"Ba–Mo": 3.59, "Ba–P": 3.68}, "lowest_mixture_of_other_formulas": [{"formula": "BaMo(PO4)2", "space_group": "C2/m", "share_of_atoms": 0.667, "formation_energy_eV_per_atom": -2.597, "structure_is_from": "the Materials Project"}, {"formula": "Mo2O(PO4)(P2O7)", "space_group": "Pbcm", "share_of_atoms": 0.27, "formation_energy_eV_per_atom": -2.248, "structure_is_from": "the Materials Project"}, {"formula": "MoO2", "space_group": "P2_1/c", "share_of_atoms": 0.048, "formation_energy_eV_per_atom": -2.11, "structure_is_from": "the Materials Project"}, {"formula": "MoP", "space_group": "P-6m2", "share_of_atoms": 0.016, "formation_energy_eV_per_atom": -0.709, "structure_is_from": "the Materials Project"}], "energy_above_that_mixture_meV_per_atom": 11}, "measured": ["Measured at an unlisted temperature: a = 8.399 Å and c = 23.895 Å (Leclaire et al., European Journal of Solid State Inorganic Chemistry 26, 45, 1989; COD 1001429). The relaxed volume is 5.0% larger. In the measured cell, the relaxed fractional coordinates put every atom within 0.03 Å of its measured place.", "Measured: volume 13.52 Å³/atom (diffraction)."], "structure": {"cell": {"a": 8.615, "c": 23.853}, "sites": [["Ba", "6b", 0, 0, 0], ["Mo", "12c", 0, 0, 0.1505], ["P", "18e", 0.286, 0, 0.25], ["O", "36f", 0.0259, 0.1953, 0.9054], ["O", "36f", 0.0485, 0.216, 0.1978]], "relaxed_in": "r²SCAN", "before_relaxation": {"source": "a measured one from the Crystallography Open Database", "space_group": "R-3c", "cell": {"a": 8.399, "c": 23.895}, "sites": [["Ba", "6b", 0, 0, 0], ["Mo", "12c", 0, 0, 0.1505], ["P", "18e", 0.2866, 0, 0.25], ["O", "36f", 0.022, 0.193, 0.9053], ["O", "36f", 0.048, 0.217, 0.1972]]}}, "notes_on_the_results": {"notes": ["Its volume ends 5% larger than in the measured structure from which it began, which is beyond the usual error.", "Through its 12 O, Ba shares faces with 2 Mo, edges with 6 P, and corners with 6 Mo. Through its 6 O, Mo shares a face with 1 Ba, and corners with 3 Ba and 6 P. Through its 4 O, P shares edges with 2 Ba, and corners with 4 Mo.", "The relaxed crystal is itself among the listed phases, one from the Materials Project, and the Materials Project or the COD lists a sample in its space group.", "The magnetic order is undecided, since the lowest states are too close to rank with confidence.", "A distortion to a lower symmetry strains the crystal by up to 0.5% and shifts atoms by up to 0.04 Å, which is averaged out in the structure that is given. Before that averaging, Mo has 6 O at 2.02 to 2.08 Å.", "Its Fermi level lies about 0.2 eV below a gap of about 1.6 eV, with 2 holes between them for every 36 atoms."]}, "run_times": {"relaxation_and_ground_state": ["The learned potential PET-MAD, first guess at the structure, which DFT may not use (36 atoms): 12 s on 4 vCPUs (AMD EPYC).", "r²SCAN single point (36 atoms, 25 k-points, spin-polarised): 23 s on 4 vCPUs (AMD EPYC).", "r²SCAN single point, 26 runs: from 9 s (36 atoms, 4×4×4 k-mesh, light settings) to 2.0 min (72 atoms, 108 k-points, spin-polarised) on 16 vCPUs (AMD EPYC), summing to 16 min.", "r²SCAN relaxation, 7 runs (spin-polarised): from 34 s (36 atoms, 108 k-points, 7 steps) to 2.0 min (36 atoms, 96 k-points, 11 steps) on 16 vCPUs (AMD EPYC), summing to 11 min.", "r²SCAN single point with band energies, 2 runs (36 atoms, 180 k-points, spin-polarised): 68 s (bands at 15 k-points) and 1.9 min (bands at 139 k-points) on 16 vCPUs (AMD EPYC).", "Together these used 8.1 vCPU-hours."]}}